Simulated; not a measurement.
{"series": "RuCl(CO)3* → RuCl(CO)2* + CO*, on the clean faces of conductors", "what_changes": "the face", "about": "These values are gathered from the members' own records, and the series may have further members that aren't given here. A pair of members is compared in the methods that have both. The methods disagree on it if two put it in opposite orders, each by more than any stated margin, and it's otherwise too close to tell if one is within that margin. Signs are counted likewise. A percentage is null where the mean size is within the margin. Agreement between methods doesn't show that they're right.", "quantities": [{"quantity": "the reaction's energy, in eV", "methods_and_checks": ["Plane-wave PAW DFT. rev-vdW-DF2 made the structures and vibrations, from starts that learned potentials proposed, and r²SCAN+rVV10, optB88-vdW and RPBE are single points on those structures. optB88-vdW is close kin to rev-vdW-DF2, so their agreement shows little, and RPBE has no dispersion, so it binds large fragments too weakly. A star marks what is adsorbed. Each fragment is alone in its cell on a clean face, where a film that grows is crowded and rough. Energies are electronic, with no zero-point energy unless they say so. Against 9 binding energies of H, O and small molecules on Ru, Rh and Ir, derived from measurements, the mean absolute error was 0.33 eV (29% of the mean size) in rev-vdW-DF2, 0.49 (43%) in r²SCAN+rVV10, 0.33 (29%) in optB88-vdW and 0.29 (25%) in RPBE. In rev-vdW-DF2, all of them were too strong. RPBE's error is mostly that of NH₃ and two alkanes, which it binds too weakly or not at all. In rev-vdW-DF2, 7 differences between them of over 0.2 eV (0.61 on average) were 25% off, and 100% had the right sign. So rev-vdW-DF2 missed our pass mark (0.2 eV and 25%, with differences under 50% off and 85% right in sign). Trends between faces are barely tested. No measured case had a halogen, a precursor or a large ligand, or was on Mo or a compound. In all 26 whole reactions that were checked against tabulated enthalpies (of metal halides, carbonyls and RuO₄), all four methods put the way from the gaseous precursor to the film too far uphill, by a mean 1.6 to 1.9 eV a molecule (47% to 57% of the mean size). Their spread doesn't show this error, and how it's shared among the steps is unknown."], "members": [{"member": "CsCl-type RuSi(110)", "rev-vdW-DF2": -0.46, "r²SCAN+rVV10": -0.52, "optB88-vdW": -0.43, "RPBE": -0.65}, {"member": "Ru(0001)", "note": "RuCl(CO)3* has a ligand that touches its Ru only by another atom than the usual C, which is 2.65 Å away.", "rev-vdW-DF2": 0.24, "r²SCAN+rVV10": 0.27, "optB88-vdW": 0.17, "RPBE": -0.11}, {"member": "RuAl(100)", "rev-vdW-DF2": 0.01, "r²SCAN+rVV10": 0.2, "optB88-vdW": -0.11, "RPBE": -0.45}, {"member": "RuAl(110)", "rev-vdW-DF2": -0.07, "r²SCAN+rVV10": 0.04, "optB88-vdW": -0.15, "RPBE": -0.49}], "agreement": {"margin": 0.05, "all methods but RPBE": {"on_each_member's_sign": {"agree": 2, "disagree": 1, "too_close_to_tell": 1}, "on_each_pair's_order": {"agree": 5, "disagree": 0, "too_close_to_tell": 1}}, "all methods": {"on_each_member's_sign": {"agree": 1, "disagree": 2, "too_close_to_tell": 1}, "on_each_pair's_order": {"agree": 5, "disagree": 0, "too_close_to_tell": 1}}, "r²SCAN+rVV10 against rev-vdW-DF2": {"on_each_member's_sign": {"agree": 2, "disagree": 0, "too_close_to_tell": 2}, "on_each_pair's_order": {"agree": 6, "disagree": 0}, "mean_difference": 0.0675, "mean_absolute_difference_as_percent_of_the_mean_size": 50.0, "mean_absolute_difference_in_changes_between_members_as_percent_of_their_mean_size": 38.1}, "optB88-vdW against rev-vdW-DF2": {"on_each_member's_sign": {"agree": 3, "disagree": 0, "too_close_to_tell": 1}, "on_each_pair's_order": {"agree": 5, "disagree": 0, "too_close_to_tell": 1}, "mean_difference": -0.06, "mean_absolute_difference_as_percent_of_the_mean_size": 38.5, "mean_absolute_difference_in_changes_between_members_as_percent_of_their_mean_size": 21.1}, "RPBE against rev-vdW-DF2": {"on_each_member's_sign": {"agree": 2, "disagree": 1, "too_close_to_tell": 1}, "on_each_pair's_order": {"agree": 5, "disagree": 0, "too_close_to_tell": 1}, "mean_difference": -0.355, "mean_absolute_difference_as_percent_of_the_mean_size": 182.1, "mean_absolute_difference_in_changes_between_members_as_percent_of_their_mean_size": 40.4}}}, {"quantity": "the barrier, as the rise from the reactants to the highest of them, the top and the products, in eV", "methods_and_checks": ["Plane-wave PAW DFT. rev-vdW-DF2 made the structures and vibrations, from starts that learned potentials proposed, and r²SCAN+rVV10, optB88-vdW and RPBE are single points on those structures. optB88-vdW is close kin to rev-vdW-DF2, so their agreement shows little, and RPBE has no dispersion, so it binds large fragments too weakly. A star marks what is adsorbed. Each fragment is alone in its cell on a clean face, where a film that grows is crowded and rough. Energies are electronic, with no zero-point energy unless they say so. Against 15 barriers of small molecules on Ru, Rh, Ir and NiAl, derived from measurements (three are those of functionals that match molecular beams, one of them RPBE), the mean absolute error was 0.41 eV (46% of the mean size) in rev-vdW-DF2, 0.50 (55%) in r²SCAN+rVV10, 0.35 (39%) in optB88-vdW and 0.16 (18%) in RPBE. On average rev-vdW-DF2 put the 7 from the gas 0.56 eV (77%) too low, the 5 splittings on the surface 0.29 eV (31%) too low and the 3 recombinations 0.28 eV (22%) too high. In rev-vdW-DF2, 29 differences between them of over 0.2 eV (0.87 on average) were 58% off, and 86% had the right sign. So rev-vdW-DF2 missed our pass mark (0.2 eV and 25%, with differences under 50% off and 85% right in sign). RPBE met it. Trends between faces are barely tested. No measured case had a halogen, a precursor or a large ligand, or was on Mo or a silicide. In all 26 whole reactions that were checked against tabulated enthalpies (of metal halides, carbonyls and RuO₄), all four methods put the way from the gaseous precursor to the film too far uphill, by a mean 1.6 to 1.9 eV a molecule (47% to 57% of the mean size). Their spread doesn't show this error, and how it's shared among the steps is unknown."], "members": [{"member": "CsCl-type RuSi(110)", "note": "On a rigid slab the saddle has no imaginary mode, so its lowest one is left out of the rates.", "rev-vdW-DF2": 0.22, "r²SCAN+rVV10": 0.28, "optB88-vdW": 0.22, "RPBE": 0.15}, {"member": "Ru(0001)", "note": "RuCl(CO)3* has a ligand that touches its Ru only by another atom than the usual C, which is 2.65 Å away. ", "rev-vdW-DF2": 0.58, "r²SCAN+rVV10": 0.64, "optB88-vdW": 0.5, "RPBE": 0.26}, {"member": "RuAl(100)", "note": "On a rigid slab the saddle has no imaginary mode, so its lowest one is left out of the rates.", "rev-vdW-DF2": 0.54, "r²SCAN+rVV10": 0.59, "optB88-vdW": 0.53, "RPBE": 0.42}, {"member": "RuAl(110)", "rev-vdW-DF2": 0.12, "r²SCAN+rVV10": 0.15, "optB88-vdW": 0.05, "RPBE": 0.0}], "agreement": {"margin": 0.05, "all methods but RPBE": {"on_each_member's_sign": {"agree": 3, "disagree": 0, "too_close_to_tell": 1}, "on_each_pair's_order": {"agree": 5, "disagree": 0, "too_close_to_tell": 1}}, "all methods": {"on_each_member's_sign": {"agree": 3, "disagree": 0, "too_close_to_tell": 1}, "on_each_pair's_order": {"agree": 5, "disagree": 0, "too_close_to_tell": 1}}, "r²SCAN+rVV10 against rev-vdW-DF2": {"on_each_member's_sign": {"agree": 4, "disagree": 0}, "on_each_pair's_order": {"agree": 5, "disagree": 0, "too_close_to_tell": 1}, "mean_difference": 0.05, "mean_absolute_difference_as_percent_of_the_mean_size": 13.7, "mean_absolute_difference_in_changes_between_members_as_percent_of_their_mean_size": 5.9}, "optB88-vdW against rev-vdW-DF2": {"on_each_member's_sign": {"agree": 3, "disagree": 0, "too_close_to_tell": 1}, "on_each_pair's_order": {"agree": 5, "disagree": 0, "too_close_to_tell": 1}, "mean_difference": -0.04, "mean_absolute_difference_as_percent_of_the_mean_size": 11.0, "mean_absolute_difference_in_changes_between_members_as_percent_of_their_mean_size": 17.6}, "RPBE against rev-vdW-DF2": {"on_each_member's_sign": {"agree": 3, "disagree": 0, "too_close_to_tell": 1}, "on_each_pair's_order": {"agree": 5, "disagree": 0, "too_close_to_tell": 1}, "mean_difference": -0.158, "mean_absolute_difference_as_percent_of_the_mean_size": 43.2, "mean_absolute_difference_in_changes_between_members_as_percent_of_their_mean_size": 44.1}}}]}